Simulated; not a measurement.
{"formula": "CaYAgTe3", "space_group": "C2/m", "property": "spin–orbit splittings at the band edges", "method": {"name": "r²SCAN with spin–orbit coupling", "program": "dft", "known_error": "In our tests on 11 semiconductors with no atom heavier than tellurium, r²SCAN's split-off energies were typically 5% under the measured ones (in Carrier and Wei, arXiv:cond-mat/0403409), while its gaps are usually too narrow, and its spin splittings have had only one test against measurement (Sakano et al., arXiv:1205.3005)."}, "notes": ["The bands, and so the gap, were made self-consistent with spin–orbit coupling, with no atom moved.", "The crystal has an inversion, which with time reversal keeps every level twofold, so no band's spins are split.", "Coordinates of k are in the reciprocal axes of the conventional cell.", "The remaining notes are on the crystal's structure and ground state.", "r²SCAN+rVV10 puts Cu's and Ag's filled d levels too high, so such a compound's gap is typically 0.6 to 1.1 eV too narrow, and can close.", "With spin–orbit coupling a gap in r²SCAN+rVV10 is usually too narrow, so it needn't be nearer the real one than the gap without."], "caution": "Some of these results are doubtful; see the notes after them.", "values": {"r²SCAN_gap_without_the_coupling_eV": 0.63, "r²SCAN_gap_with_the_coupling_eV": 0.51, "valence_top_at": "Γ", "conduction_bottom_at": "zone-boundary point k = (1, 0, 0)", "valence_spin_splitting_meV": 0, "valence_spin_splitting_coefficient_α_eV_Å": 0, "conduction_spin_splitting_meV": 0, "conduction_spin_splitting_coefficient_α_eV_Å": 0}, "structure": {"cell": {"a": 19.569, "b": 4.284, "c": 8.782, "beta": 102.45}, "sites": [["Ag", "4i", 0.0414, 0, 0.713], ["Ca", "4i", 0.3761, 0, 0.9317], ["Y", "4i", 0.3367, 0, 0.4111], ["Te", "2a", 0, 0, 0], ["Te", "2d", 0, 0.5, 0.5], ["Te", "4i", 0.1735, 0, 0.3463], ["Te", "4i", 0.1845, 0, 0.8455]], "relaxed_in": "r²SCAN+rVV10", "starting_structure": "a calculated one from the Open Quantum Materials Database"}, "ground_state": {"method": "r²SCAN+rVV10", "program": "dft", "energy_above_hull_meV_per_atom": 44, "magnetic_order": "none"}, "notes_on_the_results": {"notes": ["Without the coupling, the valence edge at Γ has three levels within 502 meV. With it, the second pair of levels there lies 286 meV lower than the first, and the third 660 meV lower. The closest fit to one threefold level has a split-off energy of 385 meV. That doesn't count as a value, since levels so far apart may be unrelated, and fit by chance.", "Without the coupling, the conduction edge isn't a threefold level that lies clear of the other bands, so it gets no split-off energy."]}, "run_times": {"this_property": ["r²SCAN single point, 2 runs (12 atoms): 9 s (36 k-points) and 22 s (120 k-points) on 4 vCPUs (Intel Xeon).", "r²SCAN single point with band energies, 2 runs (12 atoms, 80 k-points): 12 s (bands at 22 k-points) and 24 s (bands at 146 k-points) on 16 vCPUs (Intel Xeon).", "r²SCAN single point with band energies (12 atoms, 80 k-points, bands at 11 k-points): 25 s on 4 vCPUs (Intel Xeon).", "r²SCAN+SOC single point with band energies (12 atoms, 60 k-points, with a search for the band edges over many further k-points): 23 s on 16 vCPUs (Intel Xeon).", "Together these used 19 vCPU-minutes."]}}